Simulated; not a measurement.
{"material": "amorphous SiO₂/largely crystalline HfO₂ with an oxide layer of 75% Zr and 25% Ce", "family": "dipole layers between amorphous silica and largely crystalline hafnia", "design": {"dopant": "Ce", "codopant": "Zr", "share": 75}, "added_cations_1e14_per_cm2": {"Ce": 1.81, "Zr": 5.44}, "method": "Learned potentials made this structure. NEP89 quenched the two films, and PET-MAD relaxed them, and then, with every mass set to 25 u, melted the middle of the stack at 5000 K, held it at 3200 K for 4.5 ps, cooled it to 1400 K in 9 ps and then to 100 K, and relaxed it. r²SCAN at 500 eV (PAW, Γ point, dipole correction) then relaxed it for up to 12 steps, towards 0.12 eV/Å. Atoms tagged 0 stayed where the potentials put them, and those tagged 2 moved as one body. The undoped stacks' and crystalline oxides' values were calculated beforehand in the DFT code, with the same PAW files. A threshold shift is the vacuum step of a blank, which is the same stack with a layer of HfO₂, less this stack's.", "check_against_measurements": "This method missed its check: for six elements, differences between mean shifts were 0.32 V off, where 0.25 was allowed and predicting no change gives 0.44. That supports a large change's direction, and not its size. The other quantities are unchecked. No measured shift was compared for Ce. No measured shift was compared for Zr.", "limits": "There is no silicon channel, gate metal or fixed charge, and the layer was put at the interface by hand. The potentials have no explicit long-range electrostatics. PET-MAD's energies favour large dipoles more than r²SCAN's do, so it probably exaggerates differences between layers. The slab's free faces can set its gap. The melt's height is fixed by an assumed volume for each oxide, which the added thickness mostly repeats.", "note": "This is one small glass. Its step scatters from glass to glass by 0.6 to 1.2 V, depending on the layer, so only the mean of many is a prediction. A state's shares are as the DFT code divides it among the atoms, and another division would give other shares.", "zero_of_the_shifts": "The blank only adds HfO₂ to HfO₂, which should shift nothing, yet its vacuum step lies 0.26 ± 0.05 V from that of the stack with no layer, for an unknown cause. So the zero of these shifts is unsure by about that much, and those from the blank were mostly more negative than the measured ones.", "threshold_shift_of_all_cells_V": {"mean": -0.289, "standard_error": 0.06, "cells": 124, "mean_from_the_stack_with_no_layer": -0.02}, "r2SCAN": {"vacuum_step_hafnia_less_silica_eV": -1.521, "slab_gap_eV": 1.553, "highest_filled_state_shares": {"Si": 0.01, "O": 0.96, "Hf": 0.02, "Zr": 0.01, "Ce": 0.0}, "lowest_empty_state_shares": {"Si": 0.0, "O": 0.05, "Hf": 0.0, "Zr": 0.0, "Ce": 0.95}, "threshold_shift_V": 0.103, "largest_force_left_eV_per_angstrom": 0.137, "dopants": {"Ce": {"effective_coordination_number": 5.0, "oxygen_bond_angstrom": 2.233, "share_of_its_oxygens_on_Si": 0.27, "share_of_its_oxygens_on_Hf": 0.73}, "Zr": {"effective_coordination_number": 5.24, "oxygen_bond_angstrom": 2.069, "share_of_its_oxygens_on_Si": 0.29, "share_of_its_oxygens_on_Hf": 0.71}}, "Si_O_Si_bridges": 42, "oxygens_on_one_Si": 12, "O_O_bonds": 0}, "structure_from_the_learned_potentials": {"cell_angstrom": [10.5, 10.5, 29.0], "elements": "Si O O Si Si Si Si O O Si Si O Si O O O O O O Si O O Si O O O O Si O Si O Si O O O O O O Si O O O Si O Si O Si Si O Si O Si Si O O Si O O O O O O O Si O Si O O O O O O O O O Hf Hf Hf O O O Hf O Hf O Hf O Hf Hf Hf O O O Hf O O Hf Hf O O Hf Hf O O O Hf O O Hf O O Hf O O O O O Hf Hf O O Hf O O Hf O O Hf Hf O O O O O O O O O O O Hf O O O O O O Zr O O O Ce Zr O O O O Zr O O O Zr O Zr Ce O O Zr", "tags": "000110000011010101110110011001011111011101001111100011011110010010101010121212222212222122112112112121211122111211212122112212222111211211211122111111111111111111111111", "positions_angstrom": [[0.76, 0.581, 5.752], [4.452, 4.374, 7.917], [8.65, 3.185, 6.641], [10.22, 5.495, 12.783], [9.099, 4.447, 10.413], [4.683, 7.5, 6.451], [5.706, 1.906, 5.844], [0.191, 9.733, 6.458], [2.17, 0.05, 5.099], [8.631, 1.666, 6.052], [7.007, 6.804, 10.537], [1.724, 8.363, 9.442], [9.533, 9.768, 7.601], [3.303, 6.602, 14.932], [4.379, 6.017, 5.838], [8.324, 5.865, 10.699], [1.183, 1.844, 6.677], [9.718, 0.797, 15.126], [1.697, 5.035, 16.358], [4.272, 5.737, 11.206], [5.341, 3.475, 5.579], [5.706, 10.034, 9.071], [7.471, 2.043, 11.796], [3.704, 10.429, 7.354], [3.813, 7.754, 7.807], [5.377, 9.204, 13.828], [0.207, 9.329, 11.582], [9.352, 4.511, 7.244], [2.787, 3.875, 5.941], [2.234, 5.416, 14.829], [4.206, 8.718, 5.46], [9.991, 8.536, 12.807], [10.287, 9.982, 9.054], [5.768, 8.305, 16.353], [10.385, 4.564, 11.439], [7.127, 0.616, 11.037], [7.197, 1.58, 5.301], [6.816, 8.407, 10.927], [3.142, 4.478, 8.884], [5.872, 5.918, 11.237], [8.646, 0.603, 7.294], [3.756, 4.43, 10.358], [1.56, 3.396, 6.888], [2.054, 3.38, 8.433], [2.902, 7.332, 9.084], [10.003, 7.008, 12.295], [0.929, 9.592, 10.163], [3.516, 0.791, 11.007], [2.321, 5.875, 8.685], [7.62, 7.162, 7.6], [9.89, 1.242, 5.058], [4.726, 0.668, 8.384], [6.142, 9.879, 10.643], [8.96, 4.94, 13.604], [8.622, 8.436, 7.597], [8.305, 1.438, 14.648], [6.86, 6.81, 8.946], [4.055, 1.473, 9.621], [6.086, 2.603, 12.428], [9.582, 4.357, 8.84], [0.354, 4.46, 6.609], [7.011, 0.481, 15.034], [4.675, 0.869, 5.124], [4.265, 4.461, 6.293], [8.444, 1.727, 13.051], [3.661, 10.243, 5.729], [3.719, 7.091, 10.483], [8.454, 5.859, 7.015], [2.073, 0.19, 10.573], [5.608, 1.663, 7.461], [8.193, 3.132, 10.797], [6.298, 7.531, 6.713], [1.114, 8.388, 16.723], [6.542, 1.585, 23.939], [4.917, 8.696, 20.233], [5.104, 1.584, 22.414], [10.126, 7.346, 15.919], [10.359, 5.079, 22.409], [6.216, 10.333, 22.127], [8.987, 5.078, 23.878], [3.69, 6.839, 21.934], [10.354, 1.584, 22.411], [2.874, 3.921, 14.584], [5.101, 8.585, 22.419], [3.688, 10.337, 21.931], [7.689, 10.332, 23.512], [8.948, 3.324, 21.926], [3.626, 6.954, 19.848], [7.692, 6.832, 23.512], [7.692, 3.329, 23.51], [2.3, 1.545, 20.102], [1.704, 1.88, 16.667], [3.731, 8.589, 23.891], [0.553, 5.069, 18.068], [8.606, 8.414, 16.082], [8.942, 6.834, 21.927], [3.586, 10.371, 19.782], [6.05, 8.737, 18.302], [1.29, 8.584, 23.939], [10.01, 6.978, 18.203], [2.439, 6.834, 23.516], [8.637, 3.304, 19.716], [6.225, 3.332, 22.118], [10.061, 1.608, 20.279], [1.952, 6.511, 18.851], [3.603, 3.093, 19.888], [0.976, 3.332, 22.119], [6.548, 5.08, 23.939], [0.989, 8.578, 18.751], [2.139, 10.301, 18.288], [2.134, 3.653, 18.552], [2.441, 3.332, 23.513], [5.824, 4.572, 14.64], [2.45, 8.638, 20.134], [0.968, 6.834, 22.126], [4.825, 1.546, 20.349], [0.966, 10.335, 22.125], [8.805, 6.782, 19.854], [2.437, 10.335, 23.515], [8.983, 8.584, 23.882], [6.863, 5.763, 16.846], [3.197, 3.298, 16.547], [3.732, 1.584, 23.888], [3.697, 3.33, 21.93], [5.223, 6.47, 15.609], [6.217, 6.835, 22.128], [1.295, 5.081, 23.939], [10.353, 8.584, 22.411], [5.108, 5.081, 22.415], [10.132, 5.091, 20.162], [4.38, 4.99, 16.839], [10.108, 8.576, 20.305], [8.938, 10.334, 21.925], [4.528, 4.987, 20.164], [2.772, 10.325, 14.516], [6.543, 8.583, 23.942], [7.627, 8.416, 19.618], [9.619, 5.406, 16.307], [1.29, 1.587, 23.94], [7.493, 10.226, 17.92], [8.704, 10.329, 19.685], [0.276, 8.522, 14.25], [3.736, 5.083, 23.884], [8.982, 1.579, 23.884], [6.928, 6.783, 14.466], [5.096, 6.902, 18.495], [4.908, 10.392, 18.195], [7.187, 8.787, 14.63], [8.51, 9.06, 13.135], [3.545, 1.65, 12.386], [3.877, 5.272, 12.67], [6.45, 1.485, 17.483], [7.894, 4.819, 15.263], [4.499, 2.089, 15.227], [10.188, 10.366, 18.328], [0.968, 5.634, 13.847], [7.517, 5.236, 19.748], [0.913, 1.598, 18.633], [10.041, 3.261, 18.256], [7.264, 3.384, 18.095], [7.611, 1.528, 19.703], [4.505, 0.4, 13.906], [7.955, 2.79, 15.501], [4.649, 3.572, 13.47], [1.064, 10.408, 15.64], [4.65, 2.902, 18.11], [4.678, 10.146, 11.423], [5.863, 4.878, 18.307]]}, "structure_after_r2SCAN": {"cell_angstrom": [10.5, 10.5, 29.0], "elements": "Si O O Si Si Si Si O O Si Si O Si O O O O O O Si O O Si O O O O Si O Si O Si O O O O O O Si O O O Si O Si O Si Si O Si O Si Si O O Si O O O O O O O Si O Si O O O O O O O O O Hf Hf Hf O O O Hf O Hf O Hf O Hf Hf Hf O O O Hf O O Hf Hf O O Hf Hf O O O Hf O O Hf O O Hf O O O O O Hf Hf O O Hf O O Hf O O Hf Hf O O O O O O O O O O O Hf O O O O O O Zr O O O Ce Zr O O O O Zr O O O Zr O Zr Ce O O Zr", "tags": "000110000011010101110110011001011111011101001111100011011110010010101010121212222212222122112112112121211122111211212122112212222111211211211122111111111111111111111111", "positions_angstrom": [[0.76, 0.581, 5.752], [4.452, 4.374, 7.917], [8.65, 3.185, 6.641], [10.492, 5.529, 12.648], [9.063, 4.363, 10.416], [4.683, 7.5, 6.451], [5.706, 1.906, 5.844], [0.191, 9.733, 6.458], [2.17, 0.05, 5.099], [8.631, 1.666, 6.052], [7.007, 6.716, 10.54], [1.759, 8.402, 9.403], [9.533, 9.768, 7.601], [3.45, 6.378, 14.942], [4.379, 6.017, 5.838], [8.335, 5.798, 10.801], [1.183, 1.844, 6.677], [10.151, 0.624, 14.807], [1.862, 4.662, 16.164], [4.258, 5.723, 11.181], [5.341, 3.475, 5.579], [5.626, 9.957, 9.031], [7.558, 1.797, 11.685], [3.704, 10.429, 7.354], [3.813, 7.754, 7.807], [5.828, 9.406, 13.535], [0.318, 9.424, 11.542], [9.352, 4.511, 7.244], [2.787, 3.875, 5.941], [2.474, 5.135, 14.698], [4.206, 8.718, 5.46], [10.229, 8.348, 12.594], [10.282, 9.999, 9.038], [5.922, 8.156, 16.153], [10.295, 4.367, 11.52], [7.193, 0.445, 10.84], [7.197, 1.58, 5.301], [6.698, 8.295, 10.907], [3.133, 4.483, 8.872], [5.867, 5.761, 11.131], [8.646, 0.603, 7.294], [3.692, 4.418, 10.369], [1.56, 3.396, 6.888], [2.054, 3.38, 8.433], [2.906, 7.336, 9.076], [10.613, 6.931, 11.865], [0.971, 9.645, 10.09], [3.504, 0.859, 10.918], [2.315, 5.882, 8.684], [7.62, 7.162, 7.6], [9.89, 1.242, 5.058], [4.726, 0.668, 8.384], [6.094, 9.78, 10.587], [9.313, 5.678, 13.769], [8.622, 8.436, 7.597], [8.704, 1.247, 14.438], [6.931, 6.73, 8.95], [4.121, 1.554, 9.588], [6.168, 2.21, 12.424], [9.582, 4.357, 8.84], [0.354, 4.46, 6.609], [7.553, 0.293, 15.13], [4.675, 0.869, 5.124], [4.265, 4.461, 6.293], [8.635, 1.367, 12.806], [3.661, 10.243, 5.729], [3.727, 7.088, 10.48], [8.454, 5.859, 7.015], [2.089, 0.286, 10.413], [5.608, 1.663, 7.461], [8.144, 3.038, 10.76], [6.298, 7.531, 6.713], [1.25, 7.954, 16.478], [6.633, 1.176, 23.706], [5.03, 8.27, 19.997], [5.195, 1.175, 22.181], [10.302, 6.895, 15.585], [10.45, 4.67, 22.176], [6.307, 9.924, 21.894], [9.078, 4.669, 23.645], [3.781, 6.43, 21.701], [10.445, 1.174, 22.178], [3.127, 3.644, 14.429], [5.192, 8.176, 22.186], [3.779, 9.928, 21.698], [7.78, 9.923, 23.279], [9.039, 2.915, 21.693], [3.747, 6.55, 19.59], [7.783, 6.423, 23.279], [7.784, 2.92, 23.277], [2.412, 1.137, 19.854], [1.909, 1.469, 16.474], [3.822, 8.18, 23.658], [0.662, 4.675, 17.852], [8.797, 7.952, 15.833], [9.033, 6.425, 21.694], [3.68, 9.971, 19.551], [6.17, 8.379, 18.147], [1.381, 8.175, 23.706], [10.142, 6.591, 18.013], [2.53, 6.425, 23.283], [8.763, 2.9, 19.469], [6.316, 2.923, 21.885], [10.174, 1.187, 20.05], [2.08, 6.105, 18.631], [3.721, 2.689, 19.666], [1.067, 2.922, 21.886], [6.639, 4.671, 23.706], [1.099, 8.15, 18.508], [2.266, 9.875, 18.032], [2.27, 3.266, 18.34], [2.532, 2.923, 23.28], [6.058, 4.291, 14.456], [2.568, 8.224, 19.891], [1.059, 6.425, 21.893], [4.919, 1.139, 20.138], [1.057, 9.926, 21.892], [8.925, 6.38, 19.624], [2.528, 9.926, 23.282], [9.074, 8.175, 23.649], [7.05, 5.478, 16.684], [3.357, 2.926, 16.383], [3.823, 1.175, 23.655], [3.788, 2.921, 21.697], [5.35, 6.28, 15.614], [6.308, 6.426, 21.895], [1.386, 4.672, 23.706], [10.444, 8.176, 22.178], [5.199, 4.672, 22.182], [10.242, 4.676, 19.939], [4.586, 4.568, 16.624], [10.223, 8.182, 20.074], [9.03, 9.926, 21.692], [4.681, 4.602, 19.907], [2.961, 9.973, 14.204], [6.634, 8.174, 23.709], [7.733, 7.992, 19.44], [9.786, 4.986, 16.226], [1.381, 1.178, 23.707], [7.625, 9.802, 17.754], [8.845, 9.934, 19.463], [0.479, 8.255, 14.046], [3.827, 4.674, 23.651], [9.073, 1.17, 23.652], [6.785, 6.638, 14.25], [5.143, 6.55, 18.106], [5.042, 10.037, 18.012], [7.369, 8.545, 14.461], [8.682, 8.594, 12.917], [3.536, 1.723, 12.279], [3.968, 5.254, 12.669], [6.589, 1.055, 17.186], [8.059, 4.68, 15.091], [4.715, 1.75, 15.15], [10.318, 9.967, 18.085], [1.278, 5.391, 13.648], [7.64, 4.808, 19.511], [1.035, 1.192, 18.39], [10.185, 2.834, 18.038], [7.412, 2.978, 17.764], [7.738, 1.148, 19.444], [4.585, 0.34, 13.644], [8.424, 2.739, 15.016], [4.819, 3.497, 13.252], [1.326, 9.984, 15.449], [4.803, 2.506, 17.928], [4.636, 10.174, 11.354], [6.007, 4.441, 18.092]]}, "run_times": ["melt and quench of 2 cells with the learned potential PET-MAD, 64 runs (168 atoms): 2,177 to 7,781 s each on 4 vCPUs (AMD EPYC, Intel Xeon).", "r²SCAN relaxation, 128 runs (168 atoms): 385 to 3,536 s each on 16 vCPUs (AMD EPYC, Intel Xeon).", "HSE06 single point, 4 runs (168 atoms): 550 to 2,776 s each on 16 vCPUs (AMD EPYC, Intel Xeon)."]}